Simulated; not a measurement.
{"formula": "HfCoRuGa", "space_group": "F-43m", "property": "Mössbauer parameters", "of": {"nucleus": "99Ru"}, "method": {"name": "r²SCAN", "program": "dft", "known_error": "In our tests its isomer shifts missed 11 measured ones by 0.06 mm/s on average, of a range of 1.9."}, "notes": ["The parameters are for atoms at rest. Velocities are for the γ ray of 89.4 keV.", "The isomer shift is against Ru metal, from the density at the nucleus by a straight line that is fitted to the measured shifts of 11 sites. Four of those are complex ions, which we calculated in salts of our own choice.", "The values leave out spin–orbit coupling.", "The remaining notes are on the crystal's structure and ground state.", "r²SCAN puts the magnetic metals Cr, Fe and Co too low in energy beside many of their compounds, so one that has been made can seem unstable, most of all where that element is among its competing phases."], "structure": {"cell": {"a": 6.11}, "sites": [["Hf", "4a", 0, 0, 0], ["Co", "4c", 0.25, 0.25, 0.25], ["Ru", "4d", 0.75, 0.75, 0.75], ["Ga", "4b", 0.5, 0.5, 0.5]], "relaxed_in": "r²SCAN", "starting_structure": "a calculated one from the Open Quantum Materials Database"}, "values": {"sites": {"Ru": {"isomer_shift_mm_per_s": -0.35, "quadrupole_coupling_mm_per_s": 0}}}, "ground_state": {"method": "r²SCAN", "program": "dft", "energy_above_hull_meV_per_atom": 18, "magnetic_order": "none"}, "notes_on_the_results": {"notes": ["By Löwdin's projections, Ru's d orbitals hold 7.52 electrons. These counts move charge from anions to cations, so they compare only between sites with like neighbours, and to about 0.03 electron."]}, "run_times": {"this_property": ["r²SCAN single point with electric field gradients, 2 runs (4 atoms): 16 s (19×19×19 k-mesh) and 48 s (26×26×26 k-mesh) on 4 vCPUs (AMD EPYC).", "r²SCAN single point (4 atoms, 15×15×15 k-mesh): 23 s on 4 vCPUs (AMD EPYC).", "Together these used 5.8 vCPU-minutes."]}}